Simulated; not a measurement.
{"what": "The least recoil energy that knocks Al off a surface, as in sputtering and in the ion step of plasma atomic layer etching", "surface": "bare Al(100)", "kick": "It's given to the Al atom, along the outward normal.", "series": "Other records change the material, its ending, the modifier, its coverage, the kicked atoms or the angle.", "method": "Born–Oppenheimer molecular dynamics in plane-wave PAW DFT, with r²SCAN in VASP, a cutoff of 400 eV and no dipole correction. It has a shifted 2×2 mesh, Gaussian smearing of 0.2 eV, whose free energy it follows, and the PAW file Al.", "search": "The kicked atoms are given one common velocity, and the rest start still, at 0 K. Velocity Verlet moves them on VASP's forces, with no thermostat and a time step that keeps each move under about 0.1 Å. As bonds stretch, the electrons are solved again from spin-polarised starts, and a lower state is taken. A trial near the threshold then goes back to about where that state became the lower. The energy that it still gains is added to the outward motion of the kicked atoms and their ligands. A trial ends once the leading atom has turned back, or has come clear, with whatever it carries, by 2.5 Å more than the covalent radii's sum and at least 4 Å, or by 0.8 Å less once it's over the whole slab and pulled by under 0.2 eV/Å. One that does neither in 1.6 ps or 700 steps, or that nears the slab's next image, counts as not leaving. One that is clear counts as leaving if it has energy to spare. That is its kinetic energy along the normal, less the binding that remains and the numerical drift of the total energy, of which a hot molecule, or one with atoms that weren't kicked, is charged only its rise's share. The binding comes from the slab and the fragment calculated apart, each neutral and as it stands. Kicks are tried until one that takes it off and one that doesn't lie within 6%. That assumes that a stronger kick never does less, which can fail where the atom runs into others or can take them with it. Where that seemed likely, a weaker kick was tried too.", "limits": "This is one site and one direction, and counts only the first flight. What leaves is taken to be neutral, and the electrons stay in their lowest state that was found. Their total spin is free to change, which a real flight may be too quick for, and would then cost more. There are no vibrations, which would spread the threshold, and no spin–orbit coupling, which would lower it for a heavy open-shell atom. It isn't the ion energy at which sputtering begins, since an ion passes on only part of its energy, and that has to be turned outwards.", "check_against_measurements": "Three thresholds in r²SCAN were checked against electron-beam damage. A threshold's largest part is the energy to free an atom, which was checked by 24 elements' cohesive energies, without zero-point or spin–orbit terms. In r²SCAN those are a mean of 0.36 eV (6%) off, and the differences between elements 0.51 eV (25%), of which 94% have the right sign. The three thresholds meet the marks that were set beforehand, but those differences miss theirs, of 20%, so a comparison between elemental solids is rough. Al's own cohesive energy is 3.61 eV, 6.5% over the measured one (Kittel, 2005).", "slab": "Al₈₀, over 127 Å². The slab was cut from the bulk crystal, with 5 atomic layers. The lowest 2 are held at the bulk's places. Its lattice is r²SCAN+rVV10's, from our DFT code. Its free atoms were relaxed in r²SCAN in VASP, to a largest force of 0.03 eV/Å. The relaxation was local, and in this one cell, so it can miss a reconstruction of the real face.", "threshold_in_r²SCAN": {"eV": 4.33, "between_eV": [4.24, 4.473], "found": "where the spare energy vanishes, by interpolation", "the_Al_leaves_just_above_it_as": "Al", "ratio_to_the_frozen_removal_energy": 1.03}, "the_kicked_atoms": {"about": "In r²SCAN, before the kick. Bonds are judged by distance, up to 1.25 times the covalent radii's sum, but none is counted between a compound's cations, and only one for an H on a non-metal. Bader's charges scatter by about 0.1 e between like atoms.", "kicked_mass_Da": 27.0, "depth_of_the_Al_under_the_highest_atom_Å": 0.0, "bonds_to_the_rest_Å": {"Al–Al": [2.82, 2.82, 2.82, 2.82, 2.85, 2.85, 2.85, 2.85]}, "Bader_charges_e": {"the_kicked_Al": 0.03, "mean_of_the_atoms_that_hold_it": {"Al": 0.0}}}, "frozen_removal_energy": {"about": "The energy to take the kicked atoms far away with every atom frozen, theirs and the slab's, as single points on the r²SCAN structure. The slab and the free atoms are each neutral, and each the lowest that a few starting spins led to. The other methods start from r²SCAN's electronic states, and only rVV10 has long-range dispersion. Nothing relaxes, so it's more than a desorption energy.", "eV": {"r²SCAN": 4.2, "r²SCAN+rVV10": 4.36, "PBEsol": 4.42, "RPBE": 3.66}, "the_methods": "agree that it costs energy", "spread_eV": 0.75, "spread_%_of_r²SCAN's": 17.9, "moments_in_r²SCAN_μB": {"free Al": 1, "the slab that is left": 0.0}}, "trials_in_r²SCAN": [{"kick_eV": 4.24, "outcome": "Al comes clear, but would fall back", "after_fs": 119, "steps_calculated": 48, "highest_rise_Å": 4.15, "kinetic_energy_along_the_normal_eV": 0.36, "binding_that_remains_eV": 0.43, "spare_eV": -0.09, "drift_of_the_total_energy_%_of_the_kick": 0.4}, {"kick_eV": 4.473, "outcome": "Al leaves", "after_fs": 110, "steps_calculated": 47, "highest_rise_Å": 4.16, "kinetic_energy_along_the_normal_eV": 0.58, "binding_that_remains_eV": 0.43, "spare_eV": 0.15, "drift_of_the_total_energy_%_of_the_kick": 0.2}, {"kick_eV": 6.179, "outcome": "Al leaves", "after_fs": 79, "steps_calculated": 47, "highest_rise_Å": 4.2, "kinetic_energy_along_the_normal_eV": 2.29, "binding_that_remains_eV": 0.4, "spare_eV": 1.89, "drift_of_the_total_energy_%_of_the_kick": 0.1}], "the_slowest_flight_that_left": {"about": "In r²SCAN, after the kick of 4.473 eV. The rise, the kinetic energy and the pull are along the normal, for the centre of mass of the kicked atoms with any ligands that hung on them, less any that have broken away. Their moment is that within the PAW spheres, which hold only part of it.", "columns": ["fs", "rise_Å", "kinetic_energy_eV", "the_cell's_potential_energy_eV", "pull_back_eV_per_Å", "moment_μB"], "rows": [[9.34, 0.52, 4.21, 0.26, 0.82, 0.0], [19.43, 1.06, 3.7, 0.77, 1.04, 0.0], [28.42, 1.51, 3.22, 1.23, 1.11, 0.0], [40.16, 2.04, 2.61, 1.83, 1.14, 0.0], [53.35, 2.58, 2.0, 2.43, 1.12, 0.0], [65.9, 3.02, 1.52, 2.92, 1.04, 0.0], [83.69, 3.55, 1.02, 3.43, 0.86, 0.0], [105.64, 4.08, 0.63, 3.8, 0.59, 0.0]], "hardest_pull_eV_per_Å": 1.15, "at_a_rise_of_Å": 2.13, "as_Al_comes_clear": {"angle_from_the_normal_deg": 0, "kinetic_energy_of_its_sideways_motion_eV": 0.0, "kinetic_energy_of_the_slab_eV": 0.05, "largest_move_of_an_atom_of_the_slab_Å": 0.09}}, "least_energy_of_a_particle_that_could_give_the_kick": {"about": "By the kinematics of one elastic head-on collision, from the r²SCAN threshold. They hold only for one direct hit from behind the atom, as by an electron that has crossed a thin foil, and aren't thresholds for a plasma's ions.", "an_ion_eV": {"He": 9.61, "Ne": 4.42, "Ar": 4.5, "Kr": 5.87, "Xe": 7.65}, "an_electron_keV": 50.7}, "tests_of_the_method": {"The frozen removal energy in r²SCAN on a Γ-centred 3×3 mesh": {"eV": 4.05, "difference_eV": -0.14, "difference_%": -3.4}}, "structure": {"about": "In Å, with atoms counted from 0.", "cell": [[11.281, 0.0, 0.0], [0.0, 11.281, 0.0], [0.0, 0.0, 22.0]], "symbols": ["Al", "Al", "Al", "Al", "Al", "Al", "Al", "Al", "Al", "Al", "Al", "Al", "Al", "Al", "Al", "Al", "Al", "Al", "Al", "Al", "Al", "Al", "Al", "Al", "Al", "Al", "Al", "Al", "Al", "Al", "Al", "Al", "Al", "Al", "Al", "Al", "Al", "Al", "Al", "Al", "Al", "Al", "Al", "Al", "Al", "Al", "Al", "Al", "Al", "Al", "Al", "Al", "Al", "Al", "Al", "Al", "Al", "Al", "Al", "Al", "Al", "Al", "Al", "Al", "Al", "Al", "Al", "Al", "Al", "Al", "Al", "Al", "Al", "Al", "Al", "Al", "Al", "Al", "Al", "Al"], "positions": [[1.41, 1.41, 2.0], [1.41, 4.23, 2.0], [1.41, 7.051, 2.0], [1.41, 9.871, 2.0], [4.23, 1.41, 2.0], [4.23, 4.23, 2.0], [4.23, 7.051, 2.0], [4.23, 9.871, 2.0], [7.051, 1.41, 2.0], [7.051, 4.23, 2.0], [7.051, 7.051, 2.0], [7.051, 9.871, 2.0], [9.871, 1.41, 2.0], [9.871, 4.23, 2.0], [9.871, 7.051, 2.0], [9.871, 9.871, 2.0], [2.82, 2.82, 3.994], [2.82, 5.64, 3.994], [2.82, 8.461, 3.994], [2.82, 0.0, 3.994], [5.64, 2.82, 3.994], [5.64, 5.64, 3.994], [5.64, 8.461, 3.994], [5.64, 0.0, 3.994], [8.461, 2.82, 3.994], [8.461, 5.64, 3.994], [8.461, 8.461, 3.994], [8.461, 0.0, 3.994], [0.0, 2.82, 3.994], [0.0, 5.64, 3.994], [0.0, 8.461, 3.994], [0.0, 0.0, 3.994], [4.23, 4.23, 6.074], [4.23, 7.051, 6.074], [4.23, 9.871, 6.074], [4.23, 1.41, 6.074], [7.051, 4.23, 6.074], [7.051, 7.051, 6.074], [7.051, 9.871, 6.074], [7.051, 1.41, 6.074], [9.871, 4.23, 6.074], [9.871, 7.051, 6.074], [9.871, 9.871, 6.074], [9.871, 1.41, 6.074], [1.41, 4.23, 6.074], [1.41, 7.051, 6.074], [1.41, 9.871, 6.074], [1.41, 1.41, 6.074], [5.64, 5.64, 8.151], [5.64, 8.461, 8.151], [5.64, 0.0, 8.151], [5.64, 2.82, 8.151], [8.461, 5.64, 8.151], [8.461, 8.461, 8.151], [8.461, 0.0, 8.151], [8.461, 2.82, 8.151], [0.0, 5.64, 8.151], [0.0, 8.461, 8.151], [0.0, 0.0, 8.151], [0.0, 2.82, 8.151], [2.82, 5.64, 8.151], [2.82, 8.461, 8.151], [2.82, 0.0, 8.151], [2.82, 2.82, 8.151], [7.051, 7.051, 10.186], [7.051, 9.871, 10.186], [7.051, 1.41, 10.186], [7.051, 4.23, 10.186], [9.871, 7.051, 10.186], [9.871, 9.871, 10.186], [9.871, 1.41, 10.186], [9.871, 4.23, 10.186], [1.41, 7.051, 10.186], [1.41, 9.871, 10.186], [1.41, 1.41, 10.186], [1.41, 4.23, 10.186], [4.23, 7.051, 10.186], [4.23, 9.871, 10.186], [4.23, 1.41, 10.186], [4.23, 4.23, 10.186]], "held_atoms": [0, 1, 2, 3, 4, 5, 6, 7, 8, 9, 10, 11, 12, 13, 14, 15, 16, 17, 18, 19, 20, 21, 22, 23, 24, 25, 26, 27, 28, 29, 30, 31], "kicked_atoms": [64], "direction_of_the_kick": [0, 0, 1], "moves_of_over_0.2_Å_by_the_end_of_the_trial_at_4.473_eV": {"Al 64": [0.0, 0.0, 4.16]}}, "run_times": ["r²SCAN relaxation in VASP (80 atoms): 1,183 s on 32 vCPUs (Intel Xeon).", "single point in VASP (r²SCAN), 7 runs (79 to 80 atoms): 179 to 698 s each on 32 vCPUs (AMD EPYC, Intel Xeon).", "single points of a free atom or molecule in VASP, in several spin states (r²SCAN) (1 atoms): 30 s on 16 vCPUs (AMD EPYC).", "a leg of a r²SCAN trajectory in VASP, 3 runs (80 atoms): 2,477 to 3,578 s each on 32 vCPUs (AMD EPYC, Intel Xeon).", "single points in VASP (r²SCAN, r²SCAN+rVV10, PBEsol, RPBE), 2 runs (79 to 80 atoms): 194 to 201 s each on 32 vCPUs (AMD EPYC).", "single points of a free atom or molecule in VASP, in several spin states (r²SCAN, r²SCAN+rVV10, PBEsol, RPBE) (1 atoms): 40 s on 16 vCPUs (AMD EPYC).", "r²SCAN single point in VASP, with Bader's charges by critic2 (80 atoms): 240 s on 32 vCPUs (AMD EPYC)."]}